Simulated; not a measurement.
{"formula": "Pu2F5", "space_group": "C2/c", "property": "relaxed structure and formation energy", "method": {"name": "r²SCAN", "program": "dft", "known_error": "On compounds of Pa to Cm in our tests, with or without rVV10, it missed over 50 measured formation enthalpies by 0.07 to 0.08 eV per atom and 147 volumes by 2.2% on average."}, "notes": ["DFT took every step of the relaxation. No distortion of lower symmetry was looked for, except any that an order of spins or orbitals brings, so the crystal may be unstable against one.", "The values with spin–orbit coupling rest on a further run, with no atom moved and the spins started along c. All the others leave it out. With Pa to Cm we haven't tested the coupling's effect on the formation energy against measurement, and it can differ much between functionals and between programs.", "The hull is built from a list of measured and predicted phases of these elements, in the same method. Most of those were relaxed by a learned potential and then loosely by DFT, which in a few left the potential's cell as it was.", "In our tests the cohesive energies of Th to Cm missed by up to 1 eV per atom.", "The density takes Pu's mass number as 244.", "A label such as F1 counts that element's sites, in the structure's order.", "A partly filled 5f shell has several states in r²SCAN, and a calculation can end in one that is up to 0.1 eV per atom above the lowest, with another gap and another ranking of the magnetic orders.", "The moments on plutonium are the spins alone, without the orbital moment, which opposes the spin and is usually as large or larger. The real moments on plutonium, and their order, may be quite different, or they may vanish. With five 5f electrons plutonium's real moment is about 1 μB at most, and with six it is zero, so a larger spin here doesn't mean a larger real moment.", "Plutonium has no stable isotope, so this crystal is radioactive.", "Its gap is called direct or indirect in the zone of the magnetic cell, which is twice as large as the crystal's primitive cell and folds its bands. r²SCAN puts the filled 5f levels of plutonium too high and the empty ones too low, so the real gap may be much wider than r²SCAN's, as it was by 1.5 to 2 eV in our tests of three dioxides.", "r²SCAN can choose the wrong magnetic order, or give one to a crystal that really has none."], "caution": "Some of these results are doubtful; see the notes after them.", "values": {"formation_energy_eV_per_atom": -3.965, "energy_above_hull_meV_per_atom": 30, "cohesive_energy_eV_per_atom": 5.52, "band_gap_eV": 0.58, "gap_is_direct": false, "least_direct_gap_eV": 0.59, "density_g_per_cm3": 9.41, "volume_Å3_per_atom": 14.7, "magnetic_order": "antiferromagnetic", "kind_of_order_is_decided_in_this_method": true, "net_moment_μB_per_formula_unit": 0.0, "formation_energy_with_spin_orbit_eV_per_atom": -3.896, "band_gap_with_spin_orbit_eV": 0.56, "dimensions_of_bonding": 3, "is_polar": false, "nearest_neighbours_Å": {"Pu–F": 2.41}, "neighbours": {"Pu": "9 F at 2.41 to 2.63 Å", "F1": "4 Pu (2 at 2.49 and 2 at 2.54 Å)", "F2": "4 Pu at 2.50 to 2.63 Å", "F3": "3 Pu (1 at 2.41 and 2 at 2.45 Å)"}, "shortest_distances_of_other_pairs_Å": {"Pu–Pu": 3.36}, "lowest_mixture_of_other_formulas": [{"formula": "PuF3", "space_group": "P6_3cm", "share_of_atoms": 0.952, "formation_energy_eV_per_atom": -4.194, "structure_is_by_analogy": true}, {"formula": "Pu", "space_group": "C2/m", "share_of_atoms": 0.048, "formation_energy_eV_per_atom": -0.025, "lies_below_the_elements_reference": true, "structure_is_from": "the Materials Project"}], "energy_above_that_mixture_meV_per_atom": 30}, "structure": {"cell": {"a": 13.014, "b": 4.615, "c": 6.964, "beta": 100.29}, "sites": [["Pu", "8f", 0.1104, 0.1851, 0.0807], ["F", "4e", 0, 0.8484, 0.25], ["F", "8f", 0.0796, 0.3223, 0.4319], ["F", "8f", 0.2222, 0.0806, 0.8417]], "relaxed_in": "r²SCAN", "before_relaxation": {"source": "a calculated one from the Alexandria database", "space_group": "C2/c", "cell": {"a": 13.128, "b": 4.717, "c": 6.911, "beta": 99.77}, "sites": [["Pu", "8f", 0.1124, 0.1959, 0.0839], ["F", "4e", 0, 0.8634, 0.25], ["F", "8f", 0.0826, 0.3278, 0.4311], ["F", "8f", 0.2189, 0.0934, 0.834]]}}, "notes_on_the_results": {"notes": ["Through its 9 F, Pu shares faces with 4 Pu, edges with 2 Pu, and corners with 7 Pu.", "Started from a learned potential's guess instead, DFT relaxes the crystal into another form, which isn't clearly lower.", "The formation energy is relative to distorted δ-Pu (not its usual form, antiferromagnetic in r²SCAN, unlike the real metal) and F₂ molecules.", "Another structure of this formula, one from Alexandria in space group Ibam, lies 30 meV per atom below the crystal. That structure has a formation energy of −3.996 eV per atom and 13.7 Å³ per atom, and is listed with 14 atoms in its primitive cell. On its own mesh of k-points, that structure's gap is zero in r²SCAN (a full calculation may find another magnetic order, and a gap that differs by about 1 eV).", "Spin–orbit coupling changes the gap by at most a third, and on average narrows the direct gaps by under a third of the least one, so the bands are taken not to be inverted by it. Its band edges weren't searched for again with spin–orbit coupling, so its gap with that may be too wide."]}, "run_times": {"relaxation_and_ground_state": ["The learned potential PET-OMat, first guess at the structure, which DFT may not use (14 atoms): 14 s on 4 vCPUs (AMD EPYC).", "r²SCAN single point, 7 runs (14 atoms, spin-polarised): from 99 s (48 k-points) to 4.6 min (50 k-points) on 4 vCPUs (Intel Xeon), summing to 19 min.", "r²SCAN single point, 33 runs (spin-polarised): from 17 s (28 atoms, 36 k-points, light settings) to 5.9 min (28 atoms, 96 k-points) on 16 vCPUs, summing to 49 min.", "r²SCAN single point (28 atoms, 288 k-points, spin-polarised): 23 min on 32 vCPUs (Intel Xeon).", "r²SCAN relaxation, 5 runs (spin-polarised): from 91 s (14 atoms, 50 k-points, 6 steps) to 22 min (14 atoms, 192 k-points, 27 steps) on 16 vCPUs, summing to 37 min.", "r²SCAN single point with band energies, 3 runs (28 atoms, spin-polarised): from 26 s (36 k-points, bands at 16 k-points) to 2.9 min (96 k-points, bands at 28 k-points) on 16 vCPUs, summing to 5.1 min.", "r²SCAN+SOC single point with band energies (28 atoms, 36 k-points, bands at 16 k-points): 9.9 min on 16 vCPUs (Intel Xeon).", "Together these used 40 vCPU-hours."]}}